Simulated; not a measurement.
{"formula": "Zn2MoO4(SeO3)", "space_group": "P2_1", "property": "relaxed structure and ground state", "method": {"name": "PBEsol", "program": "dft", "in_general": "The crystal is relaxed with density functional theory in a plane-wave PAW code, using PBEsol, a GGA functional, with spin. DFT starts from a learned potential's guess (PET-MAD or PET-OMat) where that lies near the starting structure, and from the starting structure too where the guess goes far. A few collinear magnetic orders are tried wherever a moment survives, and the relaxation keeps the starting symmetry unless such an order lowers it. All this is at 0 K, for perfectly ordered crystals, without zero-point energy, spin–orbit coupling, a Hubbard U or long-range dispersion forces."}, "values": {"volume_Å3_per_atom": 13.89, "density_g_per_cm3": 4.54, "formation_energy_eV_per_atom": -1.518, "band_gap_eV": 3.68, "least_direct_gap_eV": 3.69, "magnetic_order": "none"}, "structure": {"cell": {"a": 5.131, "b": 8.367, "c": 7.216, "beta": 99.45}, "sites": [["Zn", "2a", 0.0331, 0, 0.2694], ["Zn", "2a", 0.4362, 0.1743, 0.9807], ["Mo", "2a", 0.4257, 0.6663, 0.4856], ["Se", "2a", 0.0339, 0.8742, 0.8824], ["O", "2a", 0.1674, 0.3416, 0.9495], ["O", "2a", 0.2063, 0.6964, 0.881], ["O", "2a", 0.2141, 0.5176, 0.5503], ["O", "2a", 0.2543, 0.8479, 0.4484], ["O", "2a", 0.2565, 0.9776, 0.0457], ["O", "2a", 0.293, 0.188, 0.3331], ["O", "2a", 0.4795, 0.1087, 0.7294]], "relaxed_in": "PBEsol", "starting_structure": "a measured one from the Crystallography Open Database", "before_relaxation": {"space_group": "P2_1", "cell": {"a": 5.181, "b": 8.324, "c": 7.154, "beta": 98.41}, "sites": [["Zn", "2a", 0.0326, 0, 0.2727], ["Zn", "2a", 0.4387, 0.1808, 0.9939], ["Mo", "2a", 0.4259, 0.6681, 0.4849], ["Se", "2a", 0.0429, 0.8792, 0.8822], ["O", "2a", 0.1622, 0.3446, 0.9532], ["O", "2a", 0.2018, 0.6987, 0.8757], ["O", "2a", 0.2207, 0.5145, 0.5447], ["O", "2a", 0.2507, 0.8475, 0.4551], ["O", "2a", 0.2667, 0.9731, 0.0444], ["O", "2a", 0.304, 0.1872, 0.3297], ["O", "2a", 0.4735, 0.1173, 0.7305]]}}, "measured": ["Measured at 293 K: a = 5.181 Å, b = 8.324 Å, c = 7.154 Å and β = 98.41° (Nguyen et al., Inorganic Chemistry, 2011; COD 4325286). The relaxed volume is 0.1% larger. In the measured cell, the relaxed fractional coordinates put every atom within 0.11 Å of its measured place."], "notes_on_the_results": {"notes": ["Relaxed Zn₂MoO₄(SeO₃): space group P2_1, 22 atoms in the primitive cell, 13.89 Å³ per atom, 4.54 g/cm³", "Neighbours: Zn1 has 6 O at 1.97 to 2.22 Å [ZnO₆ octahedron, uneven bonds, angles 69 to 105°]. Zn2 has 5 O (4 at 1.94 to 1.98 and 1 at 2.76 Å) [1 more O at 3.01 Å]. Mo has 4 O at 1.75 to 1.79 Å [MoO₄ tetrahedron]. Se has 3 O (2 at 1.73 and 1 at 1.74 Å) [SeO₃ trigonal pyramid]. O1 and O5 have 1 Se at 1.73 to 1.74 Å and 2 Zn at 1.95 to 2.19 Å. O2 has 1 Se at 1.73 Å and 2 Zn at 1.95 and 2.22 Å. O3, O4 and O7 have 1 Mo at 1.75 to 1.77 Å and 1 Zn at 1.94 to 2.02 Å (Mo–O–Zn 136 to 149°). O6 has 1 Mo at 1.79 Å and 2 Zn at 2.06 and 2.76 Å. The shortest Zn–Mo distance is 3.34 Å and Zn–Zn 3.49 Å.", "Formation energy: −1.518 eV per atom, from hcp Zn (space group P6_3/mmc), bcc Mo (space group Im-3m), trigonal Se (space group P3_121) and O₂ molecules.", "Magnetism: no moments survive from a start with parallel spins.", "Band gap (PBEsol): 3.68 eV, indirect, from a point near k = (0, 0.22, 0) to Γ. At their nearest, the two edges' k-points lie 0.17 Å⁻¹ apart. The least direct gap is 3.69 eV, at Γ. Here k is in the reciprocal axes of the conventional cell."]}, "run_times": {"this_calculation": ["The learned potential PET-MAD, first guess at the structure, which DFT may not use (22 atoms): 18 s on 4 vCPUs (AMD EPYC).", "PBEsol single point, 2 runs (22 atoms): 27 s (36 k-points, spin-polarised) and 30 s (144 k-points) on 4 vCPUs (AMD EPYC).", "PBEsol relaxation (22 atoms, 36 k-points, 6 steps): 23 s on 16 vCPUs (Intel Xeon).", "PBEsol single point with band energies (22 atoms, 36 k-points, bands at 95 k-points): 14 s on 16 vCPUs (AMD EPYC).", "PBEsol single point with band energies, 2 runs (22 atoms, 36 k-points): 19 s (bands at 14 k-points) and 22 s (bands at 16 k-points) on 4 vCPUs (AMD EPYC).", "Together these used 18 vCPU-minutes."]}}